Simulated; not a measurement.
{"step": "HCO* → CH* + O*", "face": "NiAl(100)", "about": "Part of a network of reactions for the thermal atomic layer deposition of NiAl on itself. The slab was cut from the crystal at rev-vdW-DF2's lattice (a = 2.881 Å), and is 8.6 Å thick, with its lowest 57% of atoms held and Al outermost. In rev-vdW-DF2 its surface energy is 26% above that of the lowest face that was tried, (110), at chemical potentials midway between those of the film's equilibria with its two neighbouring solids. In rev-vdW-DF2's tests of this slab with Cl, CO and an adatom, a finer k-mesh than the energies' moved an energy of adsorption by up to 0.02 eV (1.4%), a wider cell (where the site was the same) by 0.007 eV (0.4%), and more held layers by 0.03 eV (1.9%), where the percentages are of those energies' mean size.", "method": "Plane-wave PAW DFT in our DFT code. rev-vdW-DF2 made the structures and vibrations, from starts that learned potentials proposed, and r²SCAN+rVV10, optB88-vdW and RPBE are single points on those structures. optB88-vdW is close kin to rev-vdW-DF2, so their agreement shows little, and RPBE has no dispersion, so it binds large fragments too weakly. A star marks what is adsorbed. Each fragment is alone in its cell on a clean face, where a film that grows is crowded and rough. Energies are electronic, with no zero-point energy unless they say so. The slab is Al48Ni36, with its lowest 48 atoms held, in a cell of 1.00 nm² by 25 Å, with a dipole correction. Its k-mesh is 2×2 shifted for structures and 3×3 shifted for energies, which are extrapolated from a Gaussian smearing of 0.2 eV. Each energy had a search for lower electronic states. rev-vdW-DF2's also tested for a magnet, and the other methods have spin only where it found one. Wavenumbers are with the slab held still, so by the reduced mass the stretch of a bond to one of its atoms is too low, by up to about half where that atom is much the lighter. Reactants and products are each at their lowest found, and apart, from runs that aren't among those timed here. Atoms count as bonded within 1.22 times the sum of their covalent radii plus 0.1 Å, and hollows of different stacking aren't told apart.", "search": "The learned potential PET-MAD began 18 scans and 40 guesses with the bonds half made, and refined the lowest, which it also tried at 24 other places. Another learned potential climbed from 32 copies of the lowest tops. DFT tried 1 of the lowest paths, and a lower one may exist. Moves between sites and conformers are taken to be faster than the step. One calculator jumped between all these structures, which is the likely cause of any warning on its trajectory's energy.", "known_errors": ["Against 15 barriers of small molecules on Ru, Rh, Ir and NiAl, derived from measurements (three are those of functionals that match molecular beams, one of them RPBE), the mean absolute error was 0.41 eV (46% of the mean size) in rev-vdW-DF2, 0.50 (55%) in r²SCAN+rVV10, 0.35 (39%) in optB88-vdW and 0.16 (18%) in RPBE. On average rev-vdW-DF2 put the 7 from the gas 0.56 eV (77%) too low, the 5 splittings on the surface 0.29 eV (31%) too low and the 3 recombinations 0.28 eV (22%) too high. In rev-vdW-DF2, 29 differences between them of over 0.2 eV (0.87 on average) were 58% off, and 86% had the right sign. So rev-vdW-DF2 missed our pass mark (0.2 eV and 25%, with differences under 50% off and 85% right in sign). RPBE met it. Trends between faces are barely tested. No measured case had a halogen, a precursor or a large ligand, or was on Mo or a silicide.", "A random 162 steps were searched again on PET-MAD alone, about three times as hard and from another seed. In rev-vdW-DF2 its top was over 0.1 eV lower (about 14% of a typical barrier) in 24, and that much higher in 11. Only 10 of the lower ones were converged saddles that lead to the products, and those were at most 0.5 eV lower.", "As a test of the program alone, VASP made r²SCAN+rVV10 single points on the same structures for 1099 steps of smaller fragments without spin. Its barriers differed from our DFT code's by a mean 0.004 eV (0.6% of their mean size), and by at most 0.03."], "outcome": "The top is a saddle that was converged on DFT's forces, with a negative curvature along its mode. DFT relaxations from its two sides gave the structures before and after it. Those could stop at 0.05 eV/Å, so either may be a shelf and no true minimum.", "top_above_the_reactants_eV": {"rev-vdW-DF2": 0.44, "r²SCAN+rVV10": 0.46, "optB88-vdW": 0.37, "RPBE": 0.44, "range": "0.09 eV, 21% of their mean size (0.09 eV without RPBE)"}, "reaction_energy_eV": {"rev-vdW-DF2": -1.02, "r²SCAN+rVV10": -1.06, "optB88-vdW": -1.11, "RPBE": -1.12, "range": "0.10 eV, 9% of their mean size (0.09 eV without RPBE)", "signs": "agree"}, "rates": {"about": "By transition-state theory, at kT/h over the highest in free energy of the top and the two sides, with no tunnelling, diffusion or count of equivalent paths. Where two fragments meet, a constant is per site, and is to be multiplied by both coverages. The adsorbate's atoms vibrate harmonically on a rigid slab, with imaginary modes and those under 50 cm⁻¹ raised to that, which understates the entropy of what is loosely bound.", "°C": [200, 300, 400], "forward": {"rev-vdW-DF2_zero_point_change_to_the_top_eV": -0.06, "rev-vdW-DF2_prefactor_over_the_top_at_300_°C_per_s": "1.1e+13", "log10_rate_constant_per_s": {"rev-vdW-DF2": [8.9, 9.7, 10.2], "r²SCAN+rVV10": [8.7, 9.5, 10.1], "optB88-vdW": [9.6, 10.3, 10.7], "RPBE": [8.9, 9.7, 10.2], "range": [0.9, 0.8, 0.6], "range_without_RPBE": [0.9, 0.8, 0.6]}}, "backward": {"rev-vdW-DF2_zero_point_change_to_the_top_eV": -0.01, "rev-vdW-DF2_prefactor_over_the_top_at_300_°C_per_s": "5.4e+12", "log10_rate_constant_per_s": {"rev-vdW-DF2": [-2.7, 0.0, 1.9], "r²SCAN+rVV10": [-3.4, -0.6, 1.4], "optB88-vdW": [-3.0, -0.2, 1.7], "RPBE": [-3.8, -0.9, 1.1], "range": [1.1, 0.9, 0.8], "range_without_RPBE": [0.7, 0.6, 0.5]}}}, "in_rev-vdW-DF2": {"apart": {"HCO*": "C to 2 Al; O to 2 Al", "CH*": "C to 4 Al", "O*": "O to 2 Al"}, "along_the_path": {"before": {"eV_against_the_top_on_the_structures_mesh": -0.44, "parting_C1–O3_Å": 1.53, "bonded": "C to 2 Al; O to 2 Al"}, "top": {"eV_against_the_top_on_the_structures_mesh": 0.0, "parting_C1–O3_Å": 2.17, "bonded": "C to 2 Al; O to 2 Al"}, "after": {"eV_against_the_top_on_the_structures_mesh": -1.42, "parting_C1–O3_Å": 4.3, "bonded": "C to 4 Al; O to 2 Al"}}, "at_the_top": {"bonds_to_the_slab_Å": {"C1–Al(s)": [1.98, 1.98], "O3–Al(s)": [1.8, 1.8]}, "own_bonds_Å": {"C1–H2": 1.09}, "bader_charge_e": -2.71, "bader_charges_e": {"C1": -1.28, "H2": 0.07, "O3": -1.5}, "work_function_eV": {"clean": 4.22, "with_it": 4.29}, "largest_move_of_a_slab_atom_Å": 0.24, "wavenumbers_cm-1": "315i 182 462 471 503 529 740 746 3060", "structure_Å": "C1 0.00 0.00 1.38; H2 -0.08 0.06 2.47; O3 -1.80 1.20 1.25; Al(s) 1.15 0.91 0.05; Al(s) -0.40 -1.41 0.05; Al(s) -2.78 0.25 0.07; Al(s) -1.30 2.47 0.07"}}, "run_times": ["a search for a fragment's poses with the learned potential PET-MAD (87 atoms): 238 s on 16 vCPUs (Intel Xeon).", "a search for a step's saddles with the learned potential PET-MAD (87 atoms): 835 s on 16 vCPUs (AMD EPYC).", "rev-vdW-DF2 search for a saddle and its ends in our DFT code, with the learned potential PET-MAD choosing the steps (87 atoms): 719 s on 16 vCPUs (Intel Xeon).", "rev-vdW-DF2 relaxation of a slab in our DFT code (84 atoms): 53 s on 16 vCPUs (Intel Xeon).", "rev-vdW-DF2 single point on a slab in our DFT code, with a search for lower electronic states, 3 runs (84 to 87 atoms): 25 to 516 s each on 16 vCPUs (AMD EPYC, Intel Xeon).", "r²SCAN+rVV10 single point on a slab in our DFT code, with a search for lower electronic states, 2 runs (84 to 87 atoms): 130 to 214 s each on 16 vCPUs (AMD EPYC, Intel Xeon).", "optB88-vdW single point on a slab in our DFT code, with a search for lower electronic states, 2 runs (84 to 87 atoms): 37 to 173 s each on 16 vCPUs (AMD EPYC, Intel Xeon).", "RPBE single point on a slab in our DFT code, with a search for lower electronic states, 2 runs (84 to 87 atoms): 33 to 58 s each on 16 vCPUs (AMD EPYC, Intel Xeon).", "searches for saddles and their ends with a learned potential, and not DFT (87 atoms): 15 s on one shared H100.", "rev-vdW-DF2 force constants of an adsorbate by finite differences in our DFT code (87 atoms): 176 s on 16 vCPUs (AMD EPYC)."]}